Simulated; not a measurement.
{"formula": "YNi2", "space_group": "Fd-3m", "property": "plasma frequency and Fermi velocity", "method": {"name": "r²SCAN", "program": "The DFT code and BoltzTraP2 26.3.1", "known_error": "In our tests on 28 metals, its plasma frequencies missed the measured ones by 13% in the median and were mostly too high, most of all in the magnets Fe and FeSn, at 1.7 and 2.6 times the measured."}, "notes": ["BoltzTraP2 interpolated the bands from 511 irreducible k-points. The sums over the Fermi surface are at 300 K, without spin–orbit coupling. The plasma frequency is Drude's, unscreened. All electrons are taken to have one mean free path λ, which isn't calculated. Correlations that make electrons heavier are left out."], "structure": {"origin_choice": 2, "cell": {"a": 7.122}, "sites": [["Y", "8a", 0.125, 0.125, 0.125], ["Ni", "16d", 0.5, 0.5, 0.5]], "relaxed_in": "r²SCAN", "starting_structure": "a calculated one from the Materials Project"}, "values": {"plasma_frequency_eV": 2.97, "rms_fermi_velocity_1e5_m_per_s": 3.71, "resistivity_times_mean_free_path_1e-16_ohm_m2": 22.4}, "ground_state": {"method": "r²SCAN", "program": "dft", "energy_above_hull_meV_per_atom": 5, "magnetic_order": "none"}, "run_times": {"this_property": ["r²SCAN single point with band energies, 6 runs (6 atoms, 8×8×8 k-mesh): from 5 s (bands at 35 k-points) to 14 s (bands at 320 k-points) on 4 vCPUs (AMD EPYC), summing to 65 s.", "r²SCAN single point with band energies (6 atoms, 8×8×8 k-mesh, bands at 511 k-points): 5 s on 16 vCPUs (AMD EPYC).", "BoltzTraP2, band interpolation and Boltzmann transport, 4 runs (6 atoms, 7 bands): from 4 s (35 irreducible k-points) to 7 s (511 irreducible k-points) on 4 vCPUs (Intel Xeon), summing to 20 s.", "Together these used 7.0 vCPU-minutes."]}}